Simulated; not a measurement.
{"formula": "LiPdAl2", "space_group": "Fm-3m", "property": "optical response and colour of a metal", "method": {"name": "r²SCAN", "program": "dft", "known_error": "In our tests on 21 metals, its reflectance near 633 nm missed the measured one by 4 percentage points in the median, but by 19 to 28 in copper, TiN and AuAl₂, and in an earlier test by 38 in VN."}, "notes": ["The spectrum is that of independent particles, without local fields or spin–orbit coupling. The free electrons' damping isn't calculated, but taken as 0.1 eV. The transitions between bands are smeared by 0.1 eV, and their lifetimes, which would smooth peaks and dips, are left out.", "A reflectance is a flat surface's at normal incidence, and the colour is that of its mirror reflection in daylight. They and ε are means over polarisations. The film is free-standing and has that mean ε, and the sunlight is AM1.5G. The sphere is far smaller than the wavelength, and a value for a range is a mean over photon energy. The dip is the lowest clear local minimum from 390 to 750 nm, and its place is only rough.", "The lowest plasmon is taken as the first energy at which ε₁ rises through zero with an ε₂ under 2, or under 5 if that zero is sharp. The strongest peak of energy loss can lie far higher."], "structure": {"cell": {"a": 6.062}, "sites": [["Li", "4a", 0, 0, 0], ["Pd", "4b", 0.5, 0.5, 0.5], ["Al", "8c", 0.25, 0.25, 0.25]], "relaxed_in": "r²SCAN", "starting_structure": "a measured one from the Crystallography Open Database"}, "values": {"unscreened_plasma_energy_of_free_electrons_eV": 7.27, "lowest_plasmon_eV": 2.0, "interband_onset_eV": null, "width_of_clear_window_above_plasmon_eV": 0.0, "reflectance_percent": {"450 nm": 45, "550 nm": 23, "633 nm": 32, "650 nm": 48}, "permittivity_at_633_nm": {"ε1": -0.86, "ε2": 2.5}, "dip_in_reflectance": {"wavelength_nm": 600, "reflectance_percent": 16}, "interband_ε2": {"0.5 eV": 9.3, "0.75 eV": 8.4, "1 eV": 8.8, "1.25 eV": 5.6, "1.5 eV": 2.2, "2 eV": 2.0, "3 eV": 17, "5 eV": 5.5}, "plasmonic_quality_−ε1/ε2_at_633_nm": 0.34, "colour_CIELAB": {"L*": 57, "a*": 8, "b*": -26, "C*": 27}, "sunlight_absorbed_by_an_opaque_piece_percent": 34, "daylight_through_a_10_nm_film_percent": 61, "absorption_of_a_small_sphere_in_water_um2_per_um3": {"400 to 700 nm": 21, "700 to 1350 nm": 5.4}, "mean_interband_ε2_from_800_to_2500_nm": 6.8}, "ground_state": {"method": "r²SCAN", "program": "dft", "energy_above_hull_meV_per_atom": 0, "magnetic_order": "none"}, "notes_on_the_results": {"notes": ["With the transitions between bands, the lowest plasmon lies at 2.00 eV, where the mean ε₁ rises through zero and ε₂, with the free electrons' part, is 2.6. With such a loss a zero counts only if its width is under a fifth of its energy, and this one's width is 0.23 eV, which depends on the assumed damping.", "Up to 8 eV, the mean ε₂ of the transitions between bands has a local peak of 17 at 3.0 eV. It is already over 1 at 0.3 eV, the lowest energy that is looked at, so no onset is given. It is over 1 at the plasmon, so no clear window, in which it would stay under 1, opens there.", "Between 0.5 and 5 eV, a small sphere of it in water absorbs with its most prominent peak at 1.85 eV, where its cross-section for each volume is 85 μm² per μm³ and ε is −3.6 + 2.3i. The sphere's plasmon needs ε₁ near −3.5 and a small ε₂."]}, "run_times": {"this_property": ["r²SCAN single point with independent-particle optics (4 atoms, 1,024 k-points, 23 empty bands): 15 s on 4 vCPUs (AMD EPYC)."]}}